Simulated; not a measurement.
{"formula": "YCo5P3", "space_group": "Cmcm", "property": "Bader charges", "method": {"name": "r²SCAN, with Bader's analysis of the density", "program": "our DFT code", "known_error": "In our tests on over 100 crystals, our DFT code's and VASP's mean charges of an element differed by 0.01 e in the median, and by about 0.3 e at most, in perchlorates, where our DFT code's match a calculation with all the electrons."}, "notes": ["Sites are numbered by element in the order of the structure's list, and are given only where an element's atoms differ by 0.05 e or more.", "A Bader charge is not an oxidation state: in a salt it's usually smaller, and in an alloy it also counts how the atoms share the space.", "Our own script averages the atoms' charges, and gives any maximum of the density on a bond between two like atoms of a non-metal or metalloid to those atoms.", "Electrons between the atoms, as in an electride, count as an atom's unless the density has a maximum there.", "The remaining notes are on the crystal's structure and ground state.", "r²SCAN puts the magnetic metals Cr, Fe and Co too low in energy beside many of their compounds, so one that has been made can seem unstable, most of all where that element is among its competing phases.", "r²SCAN can give a metal moments that are too large, or that the real one lacks, and can choose the wrong order."], "caution": "The crystal's structure or ground state is in some doubt; see the notes after the results.", "values": {"mean_charges_e": {"Y": 1.79, "Co": 0.06, "P": -0.69}, "charges_of_unlike_sites_e": {"Co1": 0.1, "Co2": 0.06, "Co3": 0.04, "P1": -0.74, "P2": -0.67}, "mean_basin_volumes_Å3": {"Y": 14.7, "Co": 10.8, "P": 14.8}}, "structure": {"cell": {"a": 3.559, "b": 11.356, "c": 11.197}, "sites": [["Y", "4c", 0, 0.1606, 0.25], ["Co", "4a", 0, 0, 0], ["Co", "8f", 0, 0.1985, 0.5698], ["Co", "8f", 0, 0.4504, 0.1478], ["P", "4c", 0, 0.8795, 0.25], ["P", "8f", 0, 0.3821, 0.5391]], "relaxed_in": "r²SCAN", "starting_structure": "a calculated one from the Alexandria database"}, "ground_state": {"method": "r²SCAN", "program": "our DFT code", "energy_above_hull_meV_per_atom": 70, "magnetic_order": "ferromagnetic"}, "notes_on_the_results": {"notes": ["The remaining notes are on the crystal's structure and ground state.", "The crystal lies 70 meV per atom above another structure of this formula, one from the Materials Project in space group Pnma."]}, "run_times": {"this_property": ["Our DFT code, r²SCAN single point with Bader charges (18 atoms, 450 k-points, spin-polarised): 68 s on 16 vCPUs (AMD EPYC)."]}}